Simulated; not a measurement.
{"material": "amorphous Ge₁₄Sb₅Te₈₁", "nominal_atomic_percent": {"Ge": 14.0, "Sb": 5.0, "Te": 81.0}, "how_its_cells_were_made": "A learned potential (a NEP) cooled 6 melts of about 100 atoms (starting temperature 1200 K) at 0.7 K/ps, under 0.3 GPa, and another, PET-MAD, annealed them. VASP, in r²SCAN+rVV10 without spin, then relaxed each glass's atoms and volume at 0 K. The melts were cooled under a load, which was chosen to bring six trial glasses near their measured densities. So fast a quench leaves more disorder than a real glass has, and the composition may really crystallise or unmix.", "cells": 6, "density": {"method": "The volume that VASP's r²SCAN+rVV10 gave after the learned potential's quench.", "known_error": "It was about 4% under the measured density in 32 chalcogenide glasses and films.", "g_per_cm3": 5.55}, "thermal_conductivity": {"method": "Calculated by the harmonic theory of Allen and Feldman, in r²SCAN+rVV10 without spin, by our plane-wave PAW DFT code. That relaxed each cell's atoms again at its volume, to 0.003 eV/Å, and found its force constants by perturbation theory, at 300 eV and Γ. They were interpolated to 4×4×4 wavevectors, with the long-ranged forces of the Born charges. Those forces are left out in cells 2, 4, 5 and 6, and the levels there are smeared by 0.05 eV. A mode's diffusivity sums its couplings to the others by the heat flux, and we gave that sum's delta function a Gaussian's standard deviation of 0.25 to 0.27 meV, which is four spacings of the lower half of the modes. The modes have Bose–Einstein statistics, and the structure is frozen at every temperature. Anharmonicity, the long free paths of sound waves, any electrons' heat and a film's interfaces are left out.", "known_error": "It usually reads low, and it failed its check on changes. For about 35 chalcogenide glasses and films at room temperature, it gave a median of about 0.75 of the measured value, and 0.6 to 1.15 for eight in ten. Most bulk selenides read about 0.7, as did Ge₂Sb₂Te₅, the best-measured film, while one laboratory's films and two Te-rich glasses mostly read high. It followed the changes among bulk Ge–Ga–Se glasses, but among like tellurides it did worse than assuming none. Other temperatures are unchecked, and many such glasses soften or crystallise below 600 K.", "numerical_tests": "In tests on about ten chalcogenide cells, another k-point moved the value at 300 K by up to 4%, and the recommended 500 eV by about 1% at most. Leaving out the Born charges' forces lowered it by 2 to 6%. VASP's force constants, with our own sum, gave 7% more in one cell. Twice the atoms moved GeSe₂'s by −1 ± 3%.", "cautions": ["Some of these results are doubtful; see the notes after them."], "at_300_k_w_per_m_k": 0.133, "its_standard_error_over_the_cells": 0.003, "by_cell_at_300_k_w_per_m_k": {"1": 0.122, "2": 0.13, "3": 0.133, "4": 0.14, "5": 0.135, "6": 0.137}, "thermal_diffusivity_at_300_k_mm2_per_s": 0.118, "by_temperature_w_per_m_k": {"100 K": 0.126, "150 K": 0.13, "200 K": 0.132, "250 K": 0.132, "300 K": 0.133, "400 K": 0.133, "500 K": 0.133, "600 K": 0.134}, "notes_on_the_results": {"cautions": ["In cells 2, 3, 5 and 6, some interpolated modes away from Γ are imaginary, and are left out.", "Cell 5: Its response to a field was very uneven, or off by over 10% by the program's estimate, so it was run again without the field."]}}, "minimum_thermal_conductivity": {"method": "Cahill and Pohl's formula, for comparison, with the speeds of sound from Voigt's averages of VASP's r²SCAN+rVV10 elastic constants. For those a learned potential proposed how the ions follow a strain.", "known_error": "It reads high. For about 35 chalcogenides, the value at 300 K was a median 1.3 times the measured one, and 1.1 to 2.1 for eight in ten. Such cells' Young's moduli average about 14% under the measured ones, so the speeds are probably a little low.", "longitudinal_and_transverse_speeds_km_per_s": [2.17, 1.19], "at_300_k_w_per_m_k": 0.23, "at_high_temperature_w_per_m_k": 0.23}, "thermodynamics": {"method": "Our harmonic sums over the same r²SCAN+rVV10 modes of our DFT code, at constant volume.", "known_error": "They weren't checked against measurements. They leave out anharmonicity, expansion, the glass transition and the configurational entropy.", "heat_capacity_j_per_g_k": {"100 K": 0.173, "150 K": 0.19, "200 K": 0.198, "250 K": 0.201, "300 K": 0.203, "400 K": 0.206, "500 K": 0.207, "600 K": 0.207}, "vibrational_entropy_at_300_k_j_per_k_and_mole_of_atoms": 49.8, "zero_point_energy_mev_per_atom": 18.0}, "vibrations": {"method": "Our sums over the same harmonic r²SCAN+rVV10 modes and Allen–Feldman diffusivities of our DFT code, with the cells pooled. A participation ratio is 1 where all atoms share a mode's energy equally.", "known_error": "They weren't checked against measurements. In four cells of various glasses, VASP's wavenumbers agreed within about 5 cm⁻¹ (root mean square). So small a cell describes the lowest band poorly, and overstates a localised mode's participation ratio.", "columns": ["per cent of the modes", "their mean diffusivity in mm²/s", "per cent of the conductivity at 300 K", "their mean participation ratio at Γ", "per cent of the infrared intensity at Γ, by the Born charges of cells 1 and 3"], "by_wavenumber_per_cm": {"0 to 20": [4.0, 0.453, 15.8, 0.41, 1.0], "20 to 40": [13.1, 0.249, 28.4, 0.48, 4.6], "40 to 60": [16.8, 0.169, 24.6, 0.48, 9.1], "60 to 80": [17.0, 0.12, 17.5, 0.45, 13.1], "80 to 100": [10.1, 0.071, 6.1, 0.3, 16.1], "100 to 120": [5.7, 0.04, 1.9, 0.14, 17.1], "120 to 140": [7.7, 0.041, 2.7, 0.17, 11.6], "140 to 160": [8.4, 0.027, 1.9, 0.14, 9.3], "160 to 180": [6.4, 0.012, 0.6, 0.09, 6.9], "180 to 200": [2.3, 0.005, 0.1, 0.04, 2.7], "200 to 220": [4.8, 0.005, 0.2, 0.04, 4.1], "220 to 240": [3.5, 0.004, 0.1, 0.04, 4.4], "240 to 260": [0.2, 0.0, 0.0, 0.02, 0.0], "260 to 280": [0.1, 0.0, 0.0, 0.02, 0.0]}}, "run_times": ["r²SCAN+rVV10 relaxation, perturbation theory with a field and Allen–Feldman sums in our DFT code, 3 runs (97 to 98 atoms): 2,848 to 3,261 s each on 16 vCPUs (AMD EPYC).", "r²SCAN+rVV10 relaxation, perturbation theory and Allen–Feldman sums in our DFT code, 4 runs (98 to 102 atoms): 2,714 to 3,173 s each on 16 vCPUs (AMD EPYC)."]}